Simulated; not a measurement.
{"formula": "BaAu2O4", "space_group": "I4_1/a", "property": "point defect", "of": {"defect": "Au on Ba's site"}, "method": {"name": "r²SCAN supercell at one k-point, searched from several starting structures in PBEsol, corrected for its size, and set against HSE06's band edges", "program": "VASP 6.6.1, with our DFT code for the band edges and the permittivity, and pydefect 0.10.1 for the correction", "known_error": "This sort of defect wasn't checked systematically, but donors' levels deeper than 0.1 eV were 0.4 eV from measured ones on average, and anion vacancies' 0.6 eV; formation energies were 0.5 eV off for Schottky and Frenkel pairs, nearly all in halides, and a like calculation of neutral oxygen vacancies was 0.8 eV off."}, "notes": ["Charges from +3 to −1 were calculated, in a supercell of 70 atoms whose images lie 10.3 Å apart. There, at one mean-value k-point, away from Γ, VASP relaxed 17 defect structures with PBEsol, and then, with r²SCAN, the best at each charge that the defect held. A relaxation stops, often at its first step in the second functional, once it is predicted to gain under 4 meV more in the first or 8 meV in the second, and that gain is counted. One that runs out of steps may have up to 50 meV left. The size correction (after Kumagai and Oba) uses a static permittivity of 9.5 to 11.4 by axis.", "Where Au has a partly filled d or f shell, its levels are less sure, since r²SCAN misplaces such a shell.", "Each charge's spin was chosen at a k-point that splits degenerate levels, and in PBEsol unless another came close there, so a higher one may be the true one. Only the nearest neighbours are listed, so longer bonds may be left out. HSE06 often makes so wide a gap too narrow, by a few tenths of an eV or, in the widest, by over 2 eV, so levels may lie further from one edge or both than is given, and one just inside the true gap may be missed. The edges' error also passes into the formation energies of charged states, and of those with a shallow or localised carrier.", "The remaining notes are on the crystal's structure and ground state.", "In our tests on compounds of Rh, Ir, Pd, Pt or Au with oxygen or a halogen, the gap in r²SCAN was typically 30 to 50% narrower than HSE06's, which may itself be too wide."], "caution": "Some of these results are doubtful; see the notes after them.", "structure": {"origin_choice": 2, "cell": {"a": 6.472, "c": 10.27}, "sites": [["Ba", "4a", 0, 0.25, 0.125], ["Au", "8d", 0, 0, 0.5], ["O", "16f", 0.1491, 0.0153, 0.3291]], "relaxed_in": "r²SCAN", "starting_structure": "a measured one from the Crystallography Open Database"}, "values": {"host_band_gap_eV": 3.1, "stable_charges": [0, -1], "further_charges_may_be_stable": true, "transition_levels": [{"charges": "0/-1", "above_valence_band_eV": 1.56, "below_conduction_band_eV": 1.54}], "formation_energy_with_fermi_level_at_valence_band_top_eV": {"0": 3.81, "-1": 5.38}, "formation_energy_with_fermi_level_in_mid_gap_eV": 3.81, "growth_for_these_energies": {"chemical_potentials_from_elements_at_0_K_eV": {"Au": 0.0, "Ba": -4.96}, "in_equilibrium_with": ["elemental Au", "solid Ba₂AuO₃ (structure by analogy)"]}, "unpaired_electrons": {"0": 1, "-1": 0}, "capture_of_a_carrier": {"charge_before": -1, "captures": "hole", "zero_phonon_line_eV": 1.56, "relaxation_energy_eV": 0.3, "mean_phonon_energy_meV": 21, "huang_rhys_factor": 14.3, "classical_barrier_to_nonradiative_capture_eV": 1.35, "emission_peak_if_radiative_eV": 1.27, "emission_width_at_300_K_eV": 0.3}}, "ground_state": {"method": "r²SCAN", "program": "our DFT code", "energy_above_hull_meV_per_atom": 0, "magnetic_order": "none"}, "notes_on_the_results": {"notes": ["Aligned by the mean electrostatic potential, HSE06's valence-band top lies 0.89 eV below r²SCAN's, and its conduction-band bottom 0.41 eV above r²SCAN's, whose gap is 1.79 eV with the supercell's settings. These values leave out spin–orbit coupling, which narrows the ground state's gap by 0.09 eV. Unless it is said below, a deep level stays put while those edges move, so its depth changes by that edge's shift.", "It isn't clear whether one of its orbitals shifts with a band edge from r²SCAN to HSE06, which leaves its donor level (between 2.24 and 3.10 eV below the conduction-band bottom) unsettled.", "At a charge of +1, it has 8 O at 2.42 to 2.76 Å, where Ba had 8 O at 2.77 Å. At a charge of 0, with one unpaired electron and 41% of the atoms' spin on one Au, it has 8 O at 2.45 to 2.77 Å, where Ba had 8 O at 2.77 Å. At a charge of −1, it has 7 O at 2.47 to 2.89 Å, where Ba had 8 O at 2.77 Å (of which 1 O is now 3.07 Å away), and lies 0.3 Å off the site.", "By these energies the crystal can't form from O₂ at 1000 K and 1 bar (−1.10 eV for O), so the growth that needs the least of that gas is taken, whether or not it is the best.", "At a charge of −1 the defect can capture a hole from the valence-band top, which frees 1.56 eV. The atoms then move, by 6.6 amu^½ Å in mass-weighted distance, and give 0.30 eV to phonons, so the emission peaks at 1.27 eV. Of that relaxation, 0.10 eV is the correction for the cell's size, mostly for the ions' polarisation beyond it. The motion and its forces are only those within the cell. By the forces that set off that motion, the phonons' mean energy is 21 meV, and so the Huang–Rhys factor is 14. That makes the band 0.19 eV wide at half its height in the cold, and 0.30 eV at 300 K. The two states' parabolas cross 1.3 eV up, which is the classical barrier to capture without light. Any error in HSE06's gap passes into these energies. Stiff modes rule the phonons' mean energy, so the Huang–Rhys factor is a lower bound. This isn't the light of a transition within Au's own d or f shells, which wasn't calculated. In our tests in GaN, this method's emission peaks were 0.15 to 0.9 eV too low.", "The energy at a charge of +1 turns on whether one of its orbitals shifts with a band edge from r²SCAN to HSE06, so neither that nor its levels are settled. Whether a charge more positive than 0 is stable isn't known, since that turns on an energy that this method can't give.", "These numbers aren't settled, and are only for information. With the Fermi level at the valence-band top, the formation energy came out at 2.95 eV at a charge of +1. Counted from the valence-band top, the runs put the level (+1/0) at 0.86 eV."]}, "run_times": {"this_property": ["Our DFT code, r²SCAN single point (14 atoms, 4×4×4 k-mesh): 10 s on 4 vCPUs (AMD EPYC).", "Our DFT code, HSE06 single point with band energies (14 atoms, 4×4×4 k-mesh, bands at 2 k-points): 59 s on 16 vCPUs (AMD EPYC).", "Our DFT code, r²SCAN single point with band energies (14 atoms, 5×5×5 k-mesh, bands at 4 k-points): 13 s on 4 vCPUs (AMD EPYC).", "Our DFT code, r²SCAN DFPT Γ-point phonons, permittivity and Born charges with their ground state (14 atoms, 75 k-points, further k-points of its own for the field's response): 1.7 min on 4 vCPUs (Intel Xeon Platinum 8375C).", "pydefect, finite-size charge corrections, 17 runs: 2 to 3 s each on 4 vCPUs (AMD EPYC), summing to 41 s.", "Its runs, timed or not, include those on the perfect crystal, and any on an element, but not those behind its hull of competing phases."]}}